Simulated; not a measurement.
{"formula": "C11H7ClO3", "space_group": "P-1", "property": "effective masses", "method": {"name": "r²SCAN+rVV10 without spin–orbit coupling or phonons, as the bare bands' conductivity masses, averaged over each edge's carriers at 300 K", "program": "The DFT code and BoltzTraP2 26.3.1"}, "notes": ["A carrier's mass is the harmonic mean over directions.", "The distance to the next band is the least at one k-point, among the states within 0.1 eV of the edge.", "A density-of-states mass gives the effective density of states at 300 K, and can lie under the conductivity mass where a band isn't parabolic.", "Values are capped at 50 mₑ. A heavier mass is only rough, and the interpolation's noise can make it far too light.", "Coordinates of k are in the reciprocal axes of the conventional cell.", "The remaining notes are on the crystal's structure and ground state.", "In a crystal of molecules, the gap in r²SCAN+rVV10 was typically 35 to 45% narrower than by G₀W₀ in our tests."], "values": {"electron_mass_mₑ": "over 50", "electron_masses_by_direction_mₑ": {"at 7° from the normal to the bc plane": 24, "at 6° from c": "over 50", "at 6° from the normal to the ac plane": "over 50"}, "electron_density_of_states_mass_mₑ": 14, "effective_density_of_conduction_states_at_300_K_per_cm3": 1.3e+21, "conduction_bottom_at": "zone-boundary point k = (0, 0.5, −0.5)", "distance_to_the_next_conduction_band_eV": 0.09, "hole_mass_mₑ": 10, "hole_masses_by_direction_mₑ": {"at 9° from a": 5.7, "at 10° from the normal to the ac plane": 11, "at 4° from the normal to the ab plane": 36}, "hole_density_of_states_mass_mₑ": 6.7, "effective_density_of_valence_states_at_300_K_per_cm3": 4.4e+20, "valence_top_at": "zone-boundary point k = (0, 0, 0.5)", "distance_to_the_next_valence_band_eV": 0.01}, "structure": {"cell": {"a": 3.8, "b": 10.915, "c": 10.958, "alpha": 97.16, "beta": 88.58, "gamma": 100.26}, "sites": [["C", "2i", 0.0166, 0.1201, 0.2495], ["C", "2i", 0.0099, 0.7549, 0.7617], ["C", "2i", 0.1028, 0.8724, 0.2771], ["C", "2i", 0.0917, 0.1023, 0.8264], ["C", "2i", 0.1252, 0.3374, 0.3308], ["C", "2i", 0.123, 0.9816, 0.839], ["C", "2i", 0.181, 0.0932, 0.3538], ["C", "2i", 0.2299, 0.3377, 0.9161], ["C", "2i", 0.2667, 0.2043, 0.9201], ["C", "2i", 0.2842, 0.3093, 0.4353], ["C", "2i", 0.3134, 0.1868, 0.4471], ["H", "2i", -0.0493, 0.3477, 0.9117], ["H", "2i", 0.1419, 0.7343, 0.8413], ["H", "2i", 0.2647, 0.9637, 0.9179], ["H", "2i", 0.3557, 0.3705, 0.8324], ["H", "2i", 0.3586, 0.3939, 0.9973], ["H", "2i", 0.387, 0.3835, 0.5071], ["H", "2i", 0.4443, 0.1651, 0.5263], ["O", "2i", 0.1785, 0.7732, 0.296], ["O", "2i", 0.2194, 0.9737, 0.3653], ["O", "2i", 0.4502, 0.1767, 0.9995], ["Cl", "2i", 0.0942, 0.4921, 0.3185]], "relaxed_in": "r²SCAN+rVV10", "starting_structure": "a measured one from the Crystallography Open Database"}, "ground_state": {"method": "r²SCAN+rVV10", "program": "dft", "energy_above_hull_meV_per_atom": 261, "magnetic_order": "none"}, "notes_on_the_results": {"notes": ["The conduction band comes within 0.02 eV of its bottom at the zone-boundary point k = (0, 0, 0.5) too.", "Electrons, whose edge lies at the zone-boundary point k = (0, 0.5, −0.5): 23.8 mₑ at 7° from the normal to the bc plane, 94 at 6° from c and 140 at 6° from the normal to the ac plane, with a harmonic mean of 50. Their band comes within 0.02 eV of that edge at the zone-boundary point k = (0, 0, 0.5), where the gap counts as direct. Their density-of-states mass, with all bands and valleys, is 14.0 mₑ. At the edge's own wavevector, the next band lies 0.12 eV higher. Among the states within 0.1 eV of the edge, that vertical distance falls to about 0.09 eV.", "The remaining notes are on the crystal's structure and ground state.", "Its volume ends 7% smaller than in the measured structure from which it began. The calculation leaves out thermal and zero-point expansion."], "on_the_method": {"known_error": "We have no test on crystals of molecules or on bands as narrow as its electrons' and holes', whose masses depend strongly on the functional, and whose real carriers often hop as small polarons."}}, "run_times": {"this_property": ["r²SCAN+rVV10 single point with band energies, 4 runs (44 atoms, 24 k-points): from 14 s (bands at 173 k-points) to 27 s (bands at 320 k-points) on 16 vCPUs, summing to 79 s.", "BoltzTraP2, band interpolation and Boltzmann transport (44 atoms, 5 bands, 208 irreducible k-points): 4 s on 4 vCPUs (AMD EPYC).", "Together these used 21 vCPU-minutes."]}}